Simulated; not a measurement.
{"formula": "K3Cr2Cl7", "space_group": "I4/mmm", "property": "band gap", "method": {"name": "HSE06, without phonons or spin–orbit coupling", "program": "dft", "known_error": "In our tests HSE06 and r²SCAN disagreed on which magnets are half-metals, as on Co₂MnSi and Co₂FeSi, and we have no test of one spin's gap against measurement."}, "notes": ["HSE06 exaggerates a metal's splitting of the spins, and can make a half-metal of one that really has no such gap, or no moments.", "The calculation keeps the crystal's symmetry, so it could miss a gap that needs orbitals or charges to order, or atoms to pair.", "The remaining notes are on the crystal's structure and ground state.", "r²SCAN+U+rVV10 can choose the wrong magnetic order, or give one to a crystal that really has none."], "caution": "Some of these results are doubtful; see the notes after them.", "values": {"band_gap_eV": 0.0, "gap_of_one_spin_eV": 6.18, "sizes_of_the_largest_moments_within_atomic_spheres_μB": {"Cr": 3.54}}, "structure": {"cell": {"a": 4.909, "c": 25.121}, "sites": [["K", "2a", 0, 0, 0], ["K", "4e", 0, 0, 0.1814], ["Cr", "4e", 0, 0, 0.4014], ["Cl", "2b", 0, 0, 0.5], ["Cl", "4e", 0, 0, 0.3033], ["Cl", "8g", 0, 0.5, 0.0958]], "relaxed_in": "r²SCAN+U+rVV10 (U = 1 eV on Cr)", "starting_structure": "a calculated one from the Alexandria database"}, "ground_state": {"method": "r²SCAN+U+rVV10", "program": "dft", "energy_above_hull_meV_per_atom": 26, "band_gap_eV": 0.0, "magnetic_order": "ferromagnetic", "kind_of_order_is_decided_in_this_method": false}, "notes_on_the_results": {"notes": ["Those differ slightly, which adds to the error of any difference between the runs, and can by itself fail a check.", "It is a half-metal in HSE06: the minority spin has a gap of 6.18 eV, with the Fermi level about 3.5 eV above the gap's lower edge.", "In r²SCAN+U+rVV10 it is a half-metal too.", "The remaining notes are on the crystal's structure and ground state.", "The magnetic order is undecided, since the lowest states are too close to rank with confidence.", "The Cr ions lie on a symmetry axis and, by a rough count from the net moment, may have their d level partly filled, and no run started from a Jahn–Teller distortion that alternates from ion to ion. So r²SCAN+U+rVV10 could have missed a gap that needs such a distortion, or an order of the orbitals or charges.", "The crystal comes out as a metal with its U, which suits insulators: a U favours moments, and an order of charges or orbitals that would open a gap can be missed."]}, "run_times": {"this_property": ["HSE06 single point with band energies (12 atoms, 64 k-points, bands at 3 k-points, spin-polarised): 29 s on 16 vCPUs (AMD EPYC).", "HSE06 single point with band energies (12 atoms, 64 k-points, bands at 3 k-points, spin-polarised): 52 s on 32 vCPUs (Intel Xeon).", "PBEsol+U single point, 3 runs (12 atoms, 9 k-points, spin-polarised): 4 to 15 s each on 4 vCPUs, summing to 31 s.", "PBEsol+U search for the lowest filling of the orbitals (12 atoms, 9 k-points, spin-polarised, light settings): 85 s on 4 vCPUs (Intel Xeon).", "PBEsol+U single point, 3 runs (12 atoms, 9 k-points, spin-polarised): 5 to 12 s each on 4 vCPUs, summing to 29 s.", "Together these used 45 vCPU-minutes."]}}